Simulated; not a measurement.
{"formula": "TiMnNi2Ir2Al2", "space_group": "P-4m2", "property": "magnetocrystalline anisotropy and orbital moments", "method": {"name": "r²SCAN with spin–orbit coupling, in the projected form, by second variation, summed by tetrahedra", "program": "dft", "known_error": "On 20 ferromagnetic metals in our tests, given their measured structures and orders, it had the measured easy direction for 16 and the anisotropy constant within a factor of two for 10, but another order can reverse its sign. r²SCAN has no unique form for spins that can tilt. On 60 random magnets with small cells, in the DFT code but with smearing, older PAW data and coarser k-meshes, the spin–orbit part in its multicollinear form, which we trust less, differed from the projected form's by a median of 21%, and had the other sign for 6. In the projected form, second variation came within 10% of self-consistent runs for 56 of the 58 of those that had both."}, "notes": ["The anisotropy is for 0 K, and includes the dipolar energy. We haven't tested the orbital moments against measurements.", "An element's sites are numbered as they come in the structure.", "The remaining notes are on the crystal's structure and ground state.", "r²SCAN can give a metal moments that are too large, or that the real one lacks, and can choose the wrong order."], "caution": "Some of these results are doubtful; see the notes after them.", "values": {"anisotropy_constant_MJ_per_m3": 0.11, "anisotropy_energy_meV_per_magnetic_atom": 0.025, "easy_axis": "c", "direction_is_clear_of_the_k_point_error": false, "spin_magnetisation_T": 0.53, "orbital_moments_μB": {"spins along c": {"Mn": 0.037, "Ni": 0.022, "Ir": 0.015, "Al2": -0.002}, "spins along [110]": {"Mn": 0.034, "Ni": 0.014, "Ir": 0.0, "Al2": -0.003}}}, "structure": {"cell": {"a": 4.075, "c": 6.388}, "sites": [["Ti", "1a", 0, 0, 0], ["Mn", "1c", 0.5, 0.5, 0.5], ["Ni", "2g", 0, 0.5, 0.2576], ["Ir", "2g", 0, 0.5, 0.7557], ["Al", "1b", 0.5, 0.5, 0], ["Al", "1d", 0, 0, 0.5]], "relaxed_in": "r²SCAN", "starting_structure": "a calculated one from the Open Quantum Materials Database"}, "ground_state": {"method": "r²SCAN", "program": "dft", "energy_above_hull_meV_per_atom": 33, "magnetic_order": "ferromagnetic", "kind_of_order_is_decided_in_this_method": false}, "notes_on_the_results": {"notes": ["Spin–orbit coupling is added to the collinear state by second variation. In r²SCAN the spin moments within atomic spheres are Ti −0.07, Mn 3.64, Ni 0.56, Ir 0.14, Al2 −0.03 μB. The magnetic atoms are taken to be those of Mn and Ni.", "The easy axis comes out as c. Spins at right angles to it, along [110], cost 0.0250 meV per magnetic atom more, so K = 0.113 MJ/m³, to within about 0.131 from the k-points and how they are summed. K is too near its error, so which direction is easier isn't settled.", "In meV per magnetic atom, the energy along [110] less that along c is made of −0.0198 from spin–orbit coupling in second variation with smearing, +0.0516 from removing the smearing and −0.0068 from the dipolar fields between the atoms (without a sample's shape). Half the change in each element's spin–orbit energy is Ti +0.0082, Mn +0.0173, Ni −0.0936, Ir +0.0071, Al +0.0009. That splits what two elements cause together equally between them, and would add up to the first part if second order were exact. Here the shares add up to −0.0601, which is far from it, so they are at best a rough guide to which element causes the anisotropy.", "Orbital moments are means over a site's atoms, projected on orthogonalised (Löwdin) atomic orbitals, in second variation, and positive where parallel to the atom's spin.", "The anisotropy field 2|K|/M would be 0.54 T and the hardness 0.71, but no field, magnetic hardness or energy product is given as a value, since K's sign isn't settled.", "The elements' parts add up to far more than the first part, as second order isn't enough, so second variation may be far off a self-consistent result.", "The dipolar part is summed over the spin density of the run without spin–orbit coupling. It leaves out each atom's field on itself, taking an atom to be all the points that lie nearest to it. With touching spheres as the atoms, it would be −0.0070 meV per magnetic atom, in place of −0.0068.", "In its projected form, r²SCAN sees the spin density only along the direction that is being tested, so a tilt of the spins away from that direction has no exchange field.", "By the DFT code's own check, second variation's spin–orbit part may be off even in sign, through terms of higher order in the coupling or too coarse a k-mesh.", "The finest k-mesh has 11,664 points. The directions' energies are summed on it by tetrahedra, which have no smearing but converge more slowly with the k-mesh. The density, the spin and orbital moments and the elements' shares have a Gaussian smearing of 0.1 eV. The PAW data and the cutoff, of 627 eV, are the defaults of the DFT code.", "The remaining notes are on the crystal's structure and ground state.", "The magnetic order is undecided, since the lowest states are too close to rank with confidence."]}, "run_times": {"this_property": ["r²SCAN single point (8 atoms, 432 k-points, spin-polarised): 68 s on 4 vCPUs (Intel Xeon).", "NumPy and SciPy, dipolar sum over the spin density: 9 s on 4 vCPUs (Intel Xeon).", "r²SCAN single point with force-theorem magnetic anisotropy, continued from the converged state, 2 runs (8 atoms, 432 k-points, spin-polarised): 10 min (3,456-point k-mesh for the non-self-consistent bands) and 27 min (11,664-point k-mesh for the non-self-consistent bands) on 4 vCPUs (Intel Xeon).", "Together these used 2.6 vCPU-hours."]}}